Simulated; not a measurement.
{"formula": "Rb2Zr(IO3)6", "space_group": "R-3", "property": "Bader charges", "method": {"name": "r²SCAN, with Bader's analysis of the density", "program": "our DFT code", "known_error": "In our tests on over 100 crystals, our DFT code's and VASP's mean charges of an element differed by 0.01 e in the median, and by about 0.3 e at most, in perchlorates, where our DFT code's match a calculation with all the electrons."}, "notes": ["Sites are numbered by element in the order of the structure's list, and are given only where an element's atoms differ by 0.05 e or more.", "A Bader charge is not an oxidation state: in a salt it's usually smaller, and in an alloy it also counts how the atoms share the space.", "Our own script averages the atoms' charges, and gives any maximum of the density on a bond between two like atoms of a non-metal or metalloid to those atoms.", "The values leave out spin–orbit coupling.", "The remaining notes are on the crystal's structure and ground state.", "The gap in r²SCAN is typically 20 to 30% too narrow, by our tests."], "values": {"mean_charges_e": {"Rb": 0.9, "Zr": 2.75, "I": 2.71, "O": -1.16}, "charges_of_unlike_sites_e": {"O1": -1.14, "O2": -1.22, "O3": -1.12}, "mean_basin_volumes_Å3": {"Rb": 25.5, "Zr": 10.1, "I": 17.1, "O": 16.1}}, "structure": {"cell": {"a": 11.63, "c": 11.599}, "sites": [["Rb", "6c", 0, 0, 0.3335], ["Zr", "3a", 0, 0, 0], ["I", "18f", 0.0137, 0.3954, 0.7807], ["O", "18f", 0.0434, 0.5781, 0.3564], ["O", "18f", 0.0463, 0.1586, 0.1104], ["O", "18f", 0.0681, 0.5478, 0.122]], "relaxed_in": "r²SCAN", "starting_structure": "a measured one from the Crystallography Open Database"}, "ground_state": {"method": "r²SCAN", "program": "our DFT code", "energy_above_hull_meV_per_atom": 0, "magnetic_order": "none"}, "run_times": {"this_property": ["Our DFT code, r²SCAN single point with Bader charges (27 atoms, 100 k-points): 15 s on 16 vCPUs (AMD EPYC)."]}}